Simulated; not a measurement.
{"formula": "Zr", "space_group": "P6_3/mmc", "property": "surface energy and work function", "of": {"face": "(1 0 -1 1)", "termination": "Zr, with Zr at 0.41 Å beneath it as cut"}, "method": {"name": "r²SCAN on a slab", "program": "dft", "known_error": "In our r²SCAN tests, work functions were 0.2 eV too low on average and up to 0.7 (37 faces of 16 crystals), and five elements' mean surface energies within 21% of measurement; compounds' are untested."}, "notes": ["The surface stress is rough: in our test on one face of a metal, it went from 0.8 to 1.9 N/m with the mesh and the thickness.", "The cut breaks 36.7 Zr–Zr (3.19 to 3.25 Å) bonds per nm², for the two new faces together.", "The slab is bare and stoichiometric. A learned potential (PET-OMat) chose its cut and starting positions, from which r²SCAN relaxed it. A reconstruction may have been missed, and no other thickness was tried."], "structure": {"cell": {"a": 3.246, "c": 5.153}, "sites": [["Zr", "2c", "1/3", "2/3", 0.25]], "relaxed_in": "r²SCAN", "starting_structure": "a measured one from the Crystallography Open Database", "slab": {"atoms": 12, "thickness_A": 14.8, "surface_cell": {"a": 3.25, "b": 6.09, "gamma": 74.5}}}, "values": {"surface_energy_J_per_m2": 1.73, "work_function_eV": 3.81, "tensile_surface_stress_averaged_over_directions_N_per_m": 1.5, "outer_atoms_move_out_from_slab_middle_A": {"Zr": -0.11}}, "measured": ["The measured work function is 4.05 ± 0.1 eV, at room temperature, by photoelectric yield, on a polycrystalline film (Eastman, Physical Review B, 1970).", "A measured value depends on the face, and on how clean and flat the surface was.", "Measured on Zr (α (hcp), P63/mmc): mean surface energy 1.9 J/m².", "Measured on Zr (P63/mmc): work function 4.05 eV (photoelectric measurement).", "Measured on Zr (P63/mmc): work function 4.05 eV (thermionic)."], "ground_state": {"method": "r²SCAN", "program": "dft", "energy_above_hull_meV_per_atom": 12, "magnetic_order": "none"}, "notes_on_the_results": {"notes": ["The remaining notes are on the crystal's structure and ground state.", "r²SCAN puts another form of this element lower, and its energy above the hull is measured from that."]}, "run_times": {"this_property": ["The learned potential PET-OMat, first guess at the structure, which DFT may not use (2 atoms): 10 s on 4 vCPUs (AMD EPYC).", "The learned potential PET-OMat, screening and relaxations of candidate slabs, 3 runs (at most 112 atoms): from 16 s (1 face) to 74 s (12 faces) on 16 vCPUs, summing to 1.8 min.", "r²SCAN relaxation in a fixed cell, 3 runs (cell with vacuum): from 18 s (6 atoms, 144 k-points, 8 steps) to 46 s (12 atoms, 72 k-points, 5 steps) on 16 vCPUs (AMD EPYC), summing to 93 s.", "r²SCAN single point, 2 runs (12 atoms, cell with vacuum): 10 s (187 k-points) and 21 s (153 k-points) on 16 vCPUs (AMD EPYC).", "r²SCAN single point, 4 runs: from 2 s (2 atoms, 3,757 k-points) to 16 s (2 atoms, 4,488 k-points) on 4 vCPUs (AMD EPYC), summing to 42 s.", "Together these used 66 vCPU-minutes.", "These runs were for 3 cuts of its faces together."]}}